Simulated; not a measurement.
{"formula": "MgSiO3", "space_group": "Pnma", "property": "point defect", "of": {"defect": "N on O's site", "site": ["O", "8d", 0.2015, 0.5534, 0.6965]}, "method": {"name": "r²SCAN supercell at one k-point, searched from several starting structures in PBEsol, relaxed in VASP, given its energies by single points in our DFT code, corrected for its size, and set against HSE06's band edges", "program": "VASP 6.6.1 for the supercells' structures, with our DFT code for their energies, our DFT code for the band edges and the permittivity, and pydefect 0.10.1 for the correction", "known_error": "Twenty-four acceptors' levels were 0.26 eV from measured ones on average, and mostly too deep; formation energies were 0.5 eV off for Schottky and Frenkel pairs, nearly all in halides, and a like calculation of neutral oxygen vacancies was 0.8 eV off. All those tests but the oxygen vacancies' had VASP's energies for the supercells, and not our DFT code's. The cells weren't relaxed again in our DFT code, which would usually change the energies only slightly. A capture's relaxation and emission peak are more sensitive to that."}, "notes": ["Charges from +1 to −1 were calculated, in a supercell of 80 atoms whose images lie 9.5 Å apart. There, at one mean-value k-point, away from Γ, VASP relaxed eleven defect structures with PBEsol, and then, with r²SCAN, the best at each charge that the defect held. A relaxation stops, often at its first step in the second functional, once it is predicted to gain under 4 meV more in the first or 8 meV in the second, and that gain is counted. One that runs out of steps may have up to 50 meV left. The size correction (after Kumagai and Oba) uses a static permittivity of 13 to 24 by axis. Of two sites it is on the one that is lowest at a charge of −1, by 0.08 eV in PBEsol. Its other charges were started only there, and on another site its levels may differ.", "Each charge's spin was chosen at a k-point that splits degenerate levels, and in PBEsol unless another came close there, so a higher one may be the true one. Only the nearest neighbours are listed, so longer bonds may be left out. HSE06 often makes so wide a gap too narrow, by a few tenths of an eV or, in the widest, by over 2 eV, so levels may lie further from one edge or both than is given, and one just inside the true gap may be missed. The edges' error also passes into the formation energies of charged states, and of those with a shallow or localised carrier.", "The remaining notes are on the crystal's structure and ground state.", "The measured crystal that matches it was made under high pressure, and may be only metastable at normal pressure.", "A real form can lie above another if it is made at high pressure or temperature. DFT can also misrank two forms, as r²SCAN puts rutile above anatase, and hcp Co above bcc.", "The gap in r²SCAN is typically 20 to 30% too narrow, by our tests."], "caution": "Some of these results are doubtful; see the notes after them.", "structure": {"cell": {"a": 4.933, "b": 6.899, "c": 4.774}, "sites": [["Mg", "4c", 0.0576, 0.25, 0.4849], ["Si", "4a", 0, 0, 0], ["O", "4c", 0.466, 0.25, 0.6034], ["O", "8d", 0.2015, 0.5534, 0.6965]], "relaxed_in": "r²SCAN", "starting_structure": "a measured one from the Crystallography Open Database"}, "values": {"host_band_gap_eV": 7.93, "stable_charges": [1, 0, -1], "transition_levels": [{"charges": "+1/0", "above_valence_band_eV": 1.77, "below_conduction_band_eV": 6.16}, {"charges": "0/-1", "above_valence_band_eV": 2.85, "below_conduction_band_eV": 5.08}], "formation_energy_with_fermi_level_at_valence_band_top_eV": {"+1": null, "0": 2.75, "-1": 5.59}, "formation_energy_with_fermi_level_in_mid_gap_eV": 1.63, "growth_for_these_energies": {"favours_the_defect": "most", "chemical_potentials_from_elements_at_0_K_eV": {"N": -1.03, "O": -3.68}, "in_equilibrium_with": ["the phases into which the crystal would decompose, in its place", "N₂ gas at 1000 K and 1 bar", "solid SiO₂ from the Materials Project", "solid Si₂ON₂ from the Materials Project"]}, "unpaired_electrons": {"+1": null, "0": 1, "-1": 0}, "capture_of_a_carrier": {"charge_before": 0, "captures": "electron", "zero_phonon_line_eV": 5.08, "relaxation_energy_eV": null, "mean_phonon_energy_meV": null, "huang_rhys_factor": null, "classical_barrier_to_nonradiative_capture_eV": null, "emission_peak_if_radiative_eV": null, "emission_width_at_300_K_eV": null}}, "ground_state": {"method": "r²SCAN", "program": "our DFT code", "energy_above_hull_meV_per_atom": 201, "magnetic_order": "none"}, "notes_on_the_results": {"notes": ["Aligned by the mean electrostatic potential, HSE06's valence-band top lies 0.93 eV below r²SCAN's, and its conduction-band bottom 0.14 eV above r²SCAN's, whose gap is 6.87 eV with the supercell's settings. Unless it is said below, a deep level stays put while those edges move, so its depth changes by that edge's shift.", "The formation energies and levels are from single points in our DFT code with r²SCAN, at the same k-point, on the structures that VASP relaxed: the perfect cell's and the defect's at charges of +1, 0 and −1. The elements' energies are our DFT code's too, as the chemical potentials are. The structures, the spins, the orbitals that decide which states count and the relaxation that follows a capture are VASP's. So are r²SCAN's own gap and band edges above.", "At a charge of −1, it has 2 Si at 1.73 Å and 3 Mg at 2.03 to 2.30 Å, where O had 2 Si at 1.79 Å and 3 Mg at 2.06 to 2.43 Å. At a charge of 0, with one unpaired electron and 69% of the atoms' spin on one N, it has 2 Si at 1.81 Å and 3 Mg at 2.06 to 2.47 Å, where O had 2 Si at 1.79 Å and 3 Mg at 2.06 to 2.43 Å. At a charge of +1, with two unpaired electrons and 68% of the atoms' spin on one N, it has 2 Si at 1.88 Å and 3 Mg at 2.31 to 2.48 Å, where O had 2 Si at 1.79 Å and 3 Mg at 2.06 to 2.43 Å.", "These energies put the crystal 194 meV per atom above its competing phases of other formulas, so it is taken as level with them, which narrows the chemical potentials' range or fixes them.", "At a charge of 0 the defect can capture an electron from the conduction-band bottom, which frees 5.08 eV. The energy that the atoms then give to phonons is too sensitive to the small forces that were left on the initial structure, so it isn't given, and nor is what follows from it. Any error in HSE06's gap passes into these energies.", "N₂ and O₂ are taken as no richer than at 1000 K and 1 bar, and all else is at 0 K. With the Fermi level less than 2.34 eV below the conduction-band bottom its energy is below zero, so it would form until it had pushed the Fermi level back. No growth is in equilibrium with so unstable a crystal. Its own atoms' chemical potentials are on average 0.19 eV higher than those that are used, and one element's may be many times that, which would shift the formation energies, but not the levels.", "With two or more holes, this defect may have a lower structure than the search found, since the atoms around it can then bond or move in more ways than were tried. So the values that this is likeliest to change aren't given, and the others are for the structures that were found.", "The remaining notes are on the crystal's structure and ground state.", "The crystal lies 201 meV per atom above another structure of this formula, a measured one (COD 1548551) in space group P2_1/c."]}, "run_times": {"this_property": ["Our DFT code, r²SCAN single point (20 atoms, 72 k-points): 11 s on 4 vCPUs (Intel Xeon).", "Our DFT code, HSE06 single point with band energies (20 atoms, 32 k-points, bands at 1 k-point): 34 s on 16 vCPUs (Intel Xeon).", "Our DFT code, r²SCAN single point with band energies (20 atoms, 108 k-points, bands at 4 k-points): 12 s on 4 vCPUs (Intel Xeon).", "Our DFT code, r²SCAN DFPT Γ-point phonons, permittivity and Born charges with their ground state (20 atoms, 72 k-points, further k-points of its own for the field's response): 28 s on 16 vCPUs (AMD EPYC).", "pydefect, finite-size charge corrections, 13 runs: 2 s each on 4 vCPUs, summing to 26 s.", "Our DFT code, r²SCAN single point, 4 runs (80 atoms, 1 k-point): from 18 s to 32 s (spin-polarised) on 4 vCPUs (Intel Xeon), summing to 1.7 min.", "Its runs, timed or not, include those on the perfect crystal, and any on an element, but not those behind its hull of competing phases."]}}